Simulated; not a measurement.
{"formula": "Bi2O2Se", "space_group": "C2/c", "property": "dielectric response", "method": {"name": "r²SCAN perturbation theory for the field, and r²SCAN+rVV10 finite displacements for the vibrations, at 0 K", "program": "dft", "known_error": "In our tests of r²SCAN on salts of Pb or Bi, without spin–orbit coupling, the static permittivity was typically 17% from the measured one and up to 68% (12 crystals), and the electronic permittivity was typically 26% too low where it was over 10 (6 crystals)."}, "notes": ["The indices and the reflectance, at normal incidence, hold well below the gap and above the vibrations, and the polarisability is by Clausius and Mossotti's relation. A single permittivity is a mean over directions, and the single index and the reflectance follow from the mean electronic permittivity. The principal indices are listed lowest first, and the birefringence is their spread.", "Tensors have x along a and y in the plane of a and b, and a Born tensor is that of the atom at its site's listed position, with a row for each direction of the field.", "The listed frequencies are harmonic, at Γ and transverse, with each degenerate set given once. Stability away from Γ wasn't calculated.", "The remaining notes are on the crystal's structure and ground state.", "Without spin–orbit coupling, the gap in r²SCAN+rVV10 of a compound of Pb, Bi or Po can be far wider than the real one, as it is in PbTe and Bi₂Te₃.", "With spin–orbit coupling a gap in r²SCAN+rVV10 is usually too narrow, so it needn't be nearer the real one than the gap without."], "caution": "Some of these results are doubtful; see the notes after them.", "values": {"static_permittivity": 56.5, "electronic_permittivity": 10.2, "ionic_permittivity": 46.3, "refractive_index": 3.19, "principal_refractive_indices": [2.948, 3.152, 3.46], "birefringence": 0.512, "reflectance_below_the_gap": 0.274, "electronic_polarisability_Å3_per_formula_unit": 17.7, "static_permittivity_tensor": [[48.8, 0, -32.6], [0, 49.0, 0], [-32.6, 0, 71.6]], "electronic_permittivity_tensor": [[9.8, 0, -1.55], [0, 9.94, 0], [-1.55, 0, 10.9]], "born_charges_e": [{"site": "Bi", "mean": 5.05, "tensor": [[4.82, 0.07, -0.55], [0.25, 5.15, -0.06], [-0.92, 0.57, 5.18]]}, {"site": "O", "mean": -3.39, "tensor": [[-3.38, -0.27, 0.18], [-0.53, -3.43, 1.56], [0.78, 0.94, -3.37]]}, {"site": "Se", "mean": -3.31, "tensor": [[-2.88, 0, 0.73], [0, -3.44, 0], [0.28, 0, -3.61]]}], "infrared_active_frequencies_cm-1": [69, 70, 79, 94, 118, 135, 205, 281, 296, 329, 379, 489], "permittivity_that_each_adds": [19.7, 0.47, 2.21, 10.3, 4.58, 0.08, 3.94, 0.82, 1.82, 0.93, 0.98, 0.46], "other_optical_frequencies_cm-1": [52, 72, 75, 79, 84, 95, 122, 148, 164, 194, 275, 375, 396, 418, 469], "highest_polar_longitudinal_frequency_cm-1": 539}, "measured": ["Measured on Bi2O2Se (I4/mmm): electronic permittivity 13.3 (single crystal, in the basal plane, infrared reflectivity fit).", "Measured on Bi2SeO2 (I4/mmm): static permittivity 510 (in the basal plane, oscillator fit to far-infrared reflectivity).", "Measured on Bi2O2Se (I4/mmm): static permittivity 500 (single crystal, in the basal plane, infrared reflectivity fit)."], "structure": {"cell": {"a": 9.985, "b": 6.789, "c": 6.963, "beta": 123.51}, "sites": [["Bi", "8f", 0.1355, 0.1845, 0.1679], ["O", "8f", 0.1146, 0.0965, 0.4808], ["Se", "4e", 0, 0.576, 0.25]], "relaxed_in": "r²SCAN+rVV10", "starting_structure": "a calculated one from the Alexandria database"}, "ground_state": {"method": "r²SCAN+rVV10", "program": "dft", "energy_above_hull_meV_per_atom": 127, "magnetic_order": "none"}, "notes_on_the_results": {"notes": ["Light that passes straight through the layers has indices of 3.152 and 3.460, which differ by 0.308.", "For a field straight across the layers the static permittivity is 25.8. Of the 46.3 that the ions add to the mean permittivity, 19.7 comes from the vibration at 69 cm⁻¹ (kinetic energy 70% Se and 26% Bi), 10.3 from that at 94 cm⁻¹ (76% Se and 22% Bi) and 4.58 from that at 118 cm⁻¹ (65% Se and 32% Bi). The polar vibrations' mean frequency, weighted by what each adds and taken over inverse squares, is 86 cm⁻¹.", "The lowest optical vibration's kinetic energy is 80% Bi and 18% Se, and the highest one's 97% O.", "With so narrow a gap the electronic permittivity can be far off.", "The structure's symmetry forbids piezoelectricity.", "The remaining notes are on the crystal's structure and ground state.", "The crystal lies 127 meV per atom above another structure of this formula, one from the Materials Project in space group I4/mmm."]}, "run_times": {"this_property": ["r²SCAN+rVV10 finite-difference Γ-point phonons with their ground state (10 atoms, 80 k-points): 50 s on 16 vCPUs (AMD EPYC).", "r²SCAN DFPT permittivity and Born charges with their ground state (10 atoms, 80 k-points, further k-points of its own for the field's response): 47 s on 16 vCPUs (AMD EPYC).", "Together these used 26 vCPU-minutes."]}}